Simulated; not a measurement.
{"formula": "NbMn4Pt", "space_group": "F-43m", "property": "electric field gradients and quadrupole couplings", "method": {"name": "r²SCAN", "program": "dft", "known_error": "In our tests on 74 crystals, none a known magnet or with a U, 83 quadrupole couplings lay typically 10% from the measured ones, but small ones can be far off, and in four salts with nearly degenerate d orbitals Fe's Mössbauer splittings were mostly 1.6 to 3 times too large."}, "notes": ["The gradients are for atoms at rest. Vzz is the tensor's principal value of largest size. A coupling is the size of eQVzz/h, for the isotope's tabulated quadrupole moment Q (Stone, IAEA, INDC(NDS)-0833, 2021).", "Spin–orbit coupling is left out, which can move the gradients at and beside Pt. In our tests it moved some heavy elements' by next to nothing, and Bi's in Bi₂Se₃ by over half.", "The gradients are those of the magnetic state, whose order, uneven filling of the orbitals or slight distortion can give a site a gradient or an asymmetry that the structure's symmetry forbids. Where it makes a site's atoms differ, the largest is given. An NQR line leaves out the hyperfine field of that order, which would split it.", "The remaining notes are on the crystal's structure and ground state.", "r²SCAN can give a metal moments that are too large, or that the real one lacks, and can choose the wrong order."], "caution": "Some of these results are doubtful; see the notes after them.", "values": {"sites": {"Nb": {"Vzz_1e21_V_per_m2": -1.68, "asymmetry": 0.0, "isotope": "93Nb", "quadrupole_coupling_size_MHz": 13.0, "highest_NQR_line_MHz": 2.16}, "Mn": {"Vzz_1e21_V_per_m2": 2.16, "asymmetry": 0.77, "Vzz_axis": "along ⟨110⟩", "isotope": "55Mn", "quadrupole_coupling_size_MHz": 17.2, "highest_NQR_line_MHz": 4.74}, "Pt": {"Vzz_1e21_V_per_m2": null}}}, "structure": {"cell": {"a": 6.938}, "sites": [["Nb", "4a", 0, 0, 0], ["Mn", "16e", 0.6236, 0.6236, 0.6236], ["Pt", "4c", 0.25, 0.25, 0.25]], "relaxed_in": "r²SCAN", "starting_structure": "a calculated one from the Alexandria database"}, "ground_state": {"method": "r²SCAN", "program": "dft", "energy_above_hull_meV_per_atom": 201, "magnetic_order": "antiferromagnetic"}, "notes_on_the_results": {"notes": ["In 10²¹ V/m², Vzz comes out as −1.27 (asymmetry 0.00) at Pt. That isn't given as a value, since this run lacks the harder PAW data that we use for that element.", "By Löwdin's projections, Mn's d orbitals hold 5.78 electrons, and dxy + dx²−y² − (dxz + dyz)/2 − dz² is +0.09, with z along the axis of Vzz. These counts move charge from anions to cations, so they compare only between sites with like neighbours, and to about 0.03 electron. A positive imbalance makes Vzz more positive, but uneven p orbitals, which aren't counted, often outweigh it.", "At Nb, a coarser mesh of k-points may change the gradient by up to a quarter, or by 0.04 × 10²¹ V/m² where it is small.", "The remaining notes are on the crystal's structure and ground state.", "In its magnetic order, a distortion strains the crystal by up to 0.9% and shifts atoms by up to 0.04 Å, which is averaged out in the structure that is given."]}, "run_times": {"this_property": ["r²SCAN single point with electric field gradients, 2 runs (12 atoms, spin-polarised): 27 s (490 k-points) and 46 s (1,134 k-points) on 16 vCPUs (AMD EPYC).", "r²SCAN single point (12 atoms, 490 k-points, spin-polarised): 37 s on 16 vCPUs (AMD EPYC).", "Together these used 29 vCPU-minutes."]}}